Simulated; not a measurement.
{"formula": "K2Ag2HfS4", "space_group": "C222", "property": "electric field gradients and quadrupole couplings", "method": {"name": "r²SCAN+rVV10", "program": "dft", "known_error": "In our tests on 74 crystals, 83 quadrupole couplings of various elements lay typically 10% from the measured ones, and within 25% four times in five, though small ones can be far off."}, "notes": ["The gradients are for atoms at rest. Vzz is the tensor's principal value of largest size. A coupling is the size of eQVzz/h, for the isotope's tabulated quadrupole moment Q (Stone, IAEA, INDC(NDS)-0833, 2021). A site's number counts its element's sites in the structure's order.", "Spin–orbit coupling is left out, which can move the gradients at and beside Hf. In our tests it moved some heavy elements' by next to nothing, and Bi's in Bi₂Se₃ by over half.", "The remaining notes are on the crystal's structure and ground state.", "r²SCAN+rVV10 puts Cu's and Ag's filled d levels too high, so such a compound's gap is typically 0.6 to 1.1 eV too narrow, and can close."], "structure": {"cell": {"a": 5.972, "b": 13.038, "c": 5.945}, "sites": [["K", "4k", 0.25, 0.25, 0.2642], ["Ag", "2a", 0, 0, 0], ["Ag", "2c", 0.5, 0, 0.5], ["Hf", "2b", 0, 0.5, 0], ["S", "8l", 0.2272, 0.3887, 0.7727]], "relaxed_in": "r²SCAN+rVV10", "starting_structure": "a calculated one, made by putting other elements into a structure from the Materials Project or the Crystallography Open Database and relaxing it with the learned potential PET-OMat"}, "values": {"sites": {"K": {"Vzz_1e21_V_per_m2": 0.76, "asymmetry": 0.75, "Vzz_axis": "at 81° to its shortest bond (to S)", "isotope": "39K", "quadrupole_coupling_size_MHz": 1.11, "highest_NQR_line_MHz": 0.605}, "Ag1": {"Vzz_1e21_V_per_m2": -3.21, "asymmetry": 0.35}, "Ag2": {"Vzz_1e21_V_per_m2": -3.35, "asymmetry": 0.43}, "Hf": {"Vzz_1e21_V_per_m2": -2.33, "asymmetry": 0.39, "isotope": "177Hf", "quadrupole_coupling_size_MHz": 190, "highest_NQR_line_MHz": 40.0}, "S": {"Vzz_1e21_V_per_m2": 5.66, "asymmetry": 0.59, "isotope": "33S", "quadrupole_coupling_size_MHz": 9.5, "highest_NQR_line_MHz": 5.02}}}, "ground_state": {"method": "r²SCAN+rVV10", "program": "dft", "energy_above_hull_meV_per_atom": 44, "magnetic_order": "none"}, "run_times": {"this_property": ["r²SCAN+rVV10 single point with electric field gradients (9 atoms, 200 k-points): 30 s on 4 vCPUs (Intel Xeon)."]}}